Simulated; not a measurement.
{"formula": "Bi3AuO6", "space_group": "P2/m", "property": "phonon spectrum", "method": {"name": "harmonic phonons by finite displacements in r²SCAN", "program": "Our DFT code for the forces and phonopy 4.13 for the interpolation, with our own scripts for the force constants and sums", "known_error": "In our tests of r²SCAN, 11 of 136 crystals with a measured structure had an imaginary mode, and in 7 crystals whose lowest mode was at 20i to 73i cm⁻¹, VASP's lay within 9 cm⁻¹ of it."}, "notes": ["The force constants are from frozen waves at 8 distinct wavevectors, on a superlattice that is at least 7 Å across.", "The LO–TO splitting is from Born charges and ε∞ found by perturbation theory in our DFT code with r²SCAN.", "The optical frequencies at Γ are without the shift of the longitudinal modes.", "The zone's boundary is listed only where a wave doubles the cell.", "The dispersion's lines are in the reciprocal axes of the conventional cell, and run from Γ up to the wave that doubles the primitive cell. A point with * is interpolated, which is least sure for the lowest branches, and can make a real mode imaginary. At ζ = 0 the longitudinal modes have their shift for that direction. On a superlattice under 10 Å across, a low mode with * can be off by half or more, as one was in our test of HfVGe.", "A negative frequency is an imaginary one.", "Wavevectors q are in the reciprocal axes of the conventional cell.", "The vibrations are calculated without spin–orbit coupling, which can shift them with such heavy atoms.", "The remaining notes are on the crystal's structure and ground state.", "In our tests on compounds of Rh, Ir, Pd, Pt or Au with oxygen or a halogen, the gap in r²SCAN was typically 30 to 50% narrower than HSE06's, which may itself be too wide."], "caution": "Some of these results are doubtful; see the notes after them.", "values": {"has_imaginary_modes": true, "most_imaginary_frequency_cm-1": -89, "most_imaginary_at": "q = (1/2, 0, 0)", "highest_frequency_cm-1": 613, "optical_frequencies_at_gamma_cm-1": [23, 69, 77, 83, 87, 90, 109, 111, 157, 184, 218, 231, 235, 243, 273, 275, 345, 350, 374, 386, 413, 440, 501, 523, 546, 587, 602], "highest_longitudinal_frequency_at_gamma_cm-1": 610, "frequencies_at_zone_boundary_cm-1": {"q = (1/2, 0, 0)": [-89, 45, 52, 70, 76, 84, 96, 108, 113, 116, 126, 153, 159, 168, 248, 253, 263, 286, 300, 307, 313, 394, 412, 447, 461, 491, 519, 529, 551, 585], "q = (1/2, 0, 1/2)": [-84, 57, 65, 66, 74, 84, 96, 101, 102, 117, 144, 151, 153, 161, 230, 231, 247, 284, 320, 325, 345, 372, 409, 428, 447, 506, 525, 548, 551, 581], "q = (0, 1/2, 0)": [-60, 29, 48, 52, 64, 76, 80, 99, 120, 122, 127, 129, 168, 186, 256, 273, 295, 302, 327, 332, 377, 382, 404, 447, 448, 479, 506, 582, 586, 606], "q = (0, 1/2, 1/2)": [-52, 44, 60, 68, 79, 81, 86, 90, 108, 123, 135, 149, 167, 197, 201, 250, 265, 328, 333, 345, 368, 398, 413, 439, 448, 450, 529, 580, 584, 606], "q = (0, 0, 1/2)": [18, 29, 30, 53, 64, 75, 79, 88, 99, 114, 120, 159, 164, 206, 237, 240, 247, 278, 308, 316, 319, 386, 412, 423, 513, 518, 538, 540, 598, 613], "q = (1/2, 1/2, 0)": [40, 46, 62, 63, 72, 83, 84, 85, 99, 107, 115, 150, 213, 225, 233, 261, 275, 277, 310, 315, 335, 374, 397, 442, 470, 484, 517, 524, 554, 581], "q = (1/2, 1/2, 1/2)": [43, 59, 68, 73, 76, 79, 92, 97, 98, 101, 113, 145, 173, 184, 232, 251, 260, 270, 284, 326, 332, 402, 407, 436, 463, 493, 529, 537, 552, 577]}, "dispersion_cm-1": {"(ζ, 0, 0)": {"ζ = 0": [0, 0, 0, 35, 77, 83, 86, 90, 99, 111, 115, 157, 184, 231, 235, 243, 254, 275, 300, 350, 374, 386, 413, 432, 447, 501, 523, 546, 588, 602], "ζ = 1/4*": [28, 33, 43, 59, 68, 84, 85, 103, 107, 116, 116, 159, 161, 221, 248, 249, 266, 276, 299, 310, 343, 396, 412, 441, 465, 494, 510, 548, 553, 598], "ζ = 1/2": [-89, 45, 52, 70, 76, 84, 96, 108, 113, 116, 126, 153, 159, 168, 248, 253, 263, 286, 300, 307, 313, 394, 412, 447, 461, 491, 519, 529, 551, 585]}, "(0, ζ, 0)": {"ζ = 0": [0, 0, 0, 23, 69, 77, 87, 90, 105, 109, 129, 157, 184, 218, 235, 243, 273, 275, 320, 345, 350, 386, 395, 413, 440, 523, 546, 587, 590, 602], "ζ = 1/4*": [-30, 21, 27, 67, 69, 78, 78, 80, 114, 117, 130, 151, 164, 209, 237, 260, 282, 304, 314, 346, 358, 376, 409, 417, 444, 509, 525, 586, 587, 604], "ζ = 1/2": [-60, 29, 48, 52, 64, 76, 80, 99, 120, 122, 127, 129, 168, 186, 256, 273, 295, 302, 327, 332, 377, 382, 404, 447, 448, 479, 506, 582, 586, 606]}, "(0, 0, ζ)": {"ζ = 0": [0, 0, 0, 23, 70, 77, 83, 87, 90, 111, 140, 157, 184, 220, 231, 235, 243, 275, 312, 346, 350, 374, 386, 413, 501, 523, 537, 546, 602, 609], "ζ = 1/4*": [14, 15, 26, 47, 66, 68, 79, 93, 94, 115, 130, 158, 174, 212, 230, 241, 246, 274, 313, 325, 334, 382, 402, 418, 506, 520, 537, 544, 600, 611], "ζ = 1/2": [18, 29, 30, 53, 64, 75, 79, 88, 99, 114, 120, 159, 164, 206, 237, 240, 247, 278, 308, 316, 319, 386, 412, 423, 513, 518, 538, 540, 598, 613]}}, "density_of_states": {"bin_width_cm-1": 40, "percent_of_modes": [3, 14, 16, 7, 4, 4, 9, 7, 5, 4, 6, 4, 4, 6, 5, 1], "percent_imaginary": 1.0}, "mean_frequency_cm-1": null, "zero_point_energy_meV_per_atom": null, "vibrational_entropy_J_per_K_mol_atoms": null, "isochoric_heat_capacity_J_per_K_mol_atoms": null}, "structure": {"cell": {"a": 3.981, "b": 5.66, "c": 6.98, "beta": 100.2}, "sites": [["Bi", "1a", 0, 0, 0], ["Bi", "2n", 0.3904, 0.5, 0.7389], ["Au", "1c", 0, 0, 0.5], ["O", "2j", 0.5, 0.2674, 0], ["O", "4o", 0.0679, 0.2424, 0.3016]], "relaxed_in": "r²SCAN", "starting_structure": "a calculated one, made by putting other elements into a structure from the Materials Project or the Crystallography Open Database and relaxing it with the learned potential PET-OMat"}, "ground_state": {"method": "r²SCAN", "program": "our DFT code", "energy_above_hull_meV_per_atom": 24, "magnetic_order": "none"}, "notes_on_the_results": {"notes": ["There are imaginary modes at 4 of the 8 wavevectors that were calculated. The lowest calculated mode is 89i cm⁻¹ at q = (1/2, 0, 0). It has 44% of its kinetic energy on O, 44% on Bi and 12% on Au. O moves furthest. So the crystal would distort at 0 K, unless zero-point motion prevents it. Heat can make such a structure stable, which harmonic phonons can't show.", "The sums over the modes don't count as values, since they need every mode to be real. With every imaginary mode, which is 1.0% of all, taken as a real one of the same size, the sums over the zone give a mean frequency of 262 cm⁻¹, a zero-point energy of 48.7 meV per atom, and at 298 K an entropy of 28.6 and a heat capacity of 21.1 J/(K·mol of atoms).", "The remaining notes are on the crystal's structure and ground state.", "The crystal's relaxation began in space group P-1 with 10 atoms in the primitive cell, and ended within 0.03 Å of the higher symmetry of space group P2/m."]}, "run_times": {"this_property": ["Our DFT code, r²SCAN single point, 23 runs (10 atoms, 192 k-points): 18 to 38 s each on 4 vCPUs (AMD EPYC), summing to 12 min.", "Our DFT code, r²SCAN single point, 64 runs (20 atoms, 96 k-points): 16 to 25 s each on 16 vCPUs (AMD EPYC), summing to 21 min.", "Our DFT code, r²SCAN DFPT permittivity and Born charges with their ground state (10 atoms, 144 k-points, further k-points of its own for the field's response): 35 s on 16 vCPUs (AMD EPYC).", "phonopy, phonon spectrum and thermal properties from given force constants (10 atoms): 3 s on 4 vCPUs (AMD EPYC).", "phonopy, phonon density of states from given force constants (10 atoms): 2 s on 4 vCPUs (AMD EPYC).", "phonopy, phonon dispersion from given force constants (10 atoms): 2 s on 4 vCPUs (AMD EPYC).", "Together these used 6.5 vCPU-hours."]}}